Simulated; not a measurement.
{"formula": "Mg3Rh3Ga", "space_group": "Cmmm", "property": "Bader charges", "method": {"name": "r²SCAN, with Bader's analysis of the density", "program": "our DFT code", "known_error": "In our tests on over 100 crystals, our DFT code's and VASP's mean charges of an element differed by 0.01 e in the median, and by about 0.3 e at most, in perchlorates, where our DFT code's match a calculation with all the electrons."}, "notes": ["Sites are numbered by element in the order of the structure's list, and are given only where an element's atoms differ by 0.05 e or more.", "A Bader charge is not an oxidation state: in a salt it's usually smaller, and in an alloy it also counts how the atoms share the space.", "Our own script averages the atoms' charges, and gives any maximum of the density on a bond between two like atoms of a non-metal or metalloid to those atoms.", "Electrons between the atoms, as in an electride, count as an atom's unless the density has a maximum there."], "values": {"mean_charges_e": {"Mg": 1.54, "Rh": -1.62, "Ga": 0.25}, "charges_of_unlike_sites_e": {"Rh1": -1.36, "Rh2": -1.75}, "mean_basin_volumes_Å3": {"Mg": 6.4, "Rh": 26.1, "Ga": 16.0}}, "structure": {"cell": {"a": 8.358, "b": 8.914, "c": 6.096}, "sites": [["Mg", "4g", 0.2518, 0, 0], ["Mg", "4h", 0.2738, 0, 0.5], ["Mg", "4i", 0, 0.243, 0], ["Rh", "4k", 0, 0, 0.2588], ["Rh", "8m", 0.25, 0.25, 0.2612], ["Ga", "4j", 0, 0.2292, 0.5]], "relaxed_in": "r²SCAN", "starting_structure": "a calculated one from the Alexandria database"}, "ground_state": {"method": "r²SCAN", "program": "our DFT code", "energy_above_hull_meV_per_atom": 28, "magnetic_order": "none"}, "run_times": {"this_property": ["Our DFT code, r²SCAN single point with Bader charges (14 atoms, 384 k-points): 14 s on 16 vCPUs (AMD EPYC)."]}}